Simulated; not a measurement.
{"fragment": "Al(N(CH3)2)3Cl", "formula": "AlC6H18N3Cl", "face": "IrAl(110)", "about": "Part of a network of reactions for the thermal atomic layer deposition of IrAl on itself. The slab was cut from the crystal at rev-vdW-DF2's lattice (a = 3.006 Å), and is 6.5 Å thick, with its lowest 50% of atoms held and Al and Ir outermost. In rev-vdW-DF2 it had the lowest surface energy, by only 1 to 3%, of 8 endings of 5 low-index faces that aren't polar, each in its smallest cell, at chemical potentials midway between those of the film's equilibria with its two neighbouring solids. In rev-vdW-DF2's tests of this slab with Cl, CO and an adatom, a finer k-mesh than the energies' moved an energy of adsorption by up to 0.04 eV (2.2%), a wider cell (where the site was the same) by 0.02 eV (1.0%), and more held layers by 0.08 eV (4.1%), where the percentages are of those energies' mean size.", "method": "Plane-wave PAW DFT. rev-vdW-DF2 made the structures and vibrations, from starts that learned potentials proposed, and r²SCAN+rVV10, optB88-vdW and RPBE are single points on those structures. optB88-vdW is close kin to rev-vdW-DF2, so their agreement shows little, and RPBE has no dispersion, so it binds large fragments too weakly. A star marks what is adsorbed. Each fragment is alone in its cell on a clean face, where a film that grows is crowded and rough. Energies are electronic, with no zero-point energy unless they say so. The slab is Al56Ir56, with its lowest 56 atoms held, in a cell of 1.79 nm² by 25 Å, with a dipole correction. Its k-mesh is 2×2 shifted for structures and 2×2 shifted for energies, which are extrapolated from a Gaussian smearing of 0.2 eV. Each energy had a search for lower electronic states. rev-vdW-DF2's also tested for a magnet, and the other methods have spin only where it found one. Free molecules and solids were relaxed in rev-vdW-DF2 too, in cells and meshes of their own, and each method has one cutoff for them and the slab. Atoms count as bonded within 1.22 times the sum of their covalent radii plus 0.1 Å, and hollows of different stacking aren't told apart. Wavenumbers are with the slab held still, so by the reduced mass the stretch of a bond to one of its atoms is too low, by up to about half where that atom is much the lighter.", "search": "The learned potential PET-MAD relaxed 112 starts, which were made by docking it at random sites. It then tried 96 changes to the lowest. Another learned potential relaxed 144 more starts. DFT relaxed 4 of the proposed structures.", "known_errors": ["Against 9 binding energies of H, O and small molecules on Ru, Rh and Ir, derived from measurements, the mean absolute error was 0.33 eV (29% of the mean size) in rev-vdW-DF2, 0.49 (43%) in r²SCAN+rVV10, 0.33 (29%) in optB88-vdW and 0.29 (25%) in RPBE. In rev-vdW-DF2, all of them were too strong. RPBE's error is mostly that of NH₃ and two alkanes, which it binds too weakly or not at all. In rev-vdW-DF2, 7 differences between them of over 0.2 eV (0.61 on average) were 25% off, and 100% had the right sign. So rev-vdW-DF2 missed our pass mark (0.2 eV and 25%, with differences under 50% off and 85% right in sign). Trends between faces are barely tested. No measured case had a halogen, a precursor or a large ligand, or was on Mo or a compound.", "In all 26 whole reactions that were checked against tabulated enthalpies (of metal halides, carbonyls and RuO₄), all four methods put the way from the gaseous precursor to the film too far uphill, by a mean 1.6 to 1.9 eV a molecule (47% to 57% of the mean size). Their spread doesn't show this error, and how it's shared among the steps is unknown.", "A random 75 early fragments were searched again, about three times as hard and from another seed. In rev-vdW-DF2 that found a state over 0.1 eV lower (3% of a mean formation energy) in 6 of them, by at most 0.8 eV. The larger ones among them had had about 50 to 65 starts on PET-MAD, where later ones have 112."], "first_starts_that_became_something_else_on_PET-MAD": {"Al(N(CH3)2)3* + Cl*": 37, "Al(N(CH3)2)2* + N(CH3)2* + Cl*": 4, "Al(N(CH3)2)2Cl* + N(CH3)2*": 3, "Al(CH3NCH2)(N(CH3)2)2Cl* + H*": 1, "others": 1}, "formation_energy_eV": {"reaction": "Al(solid) + 6 CH4(g) + 3 NH3(g) + HCl(g) → Al(N(CH3)2)3Cl* + 8 H2(g)", "rev-vdW-DF2": 1.1, "r²SCAN+rVV10": 1.45, "optB88-vdW": 0.54, "RPBE": 5.3, "range": "4.76 eV, 227% of their mean size (0.91 eV without RPBE)", "signs": "agree"}, "in_rev-vdW-DF2": {"bonded": "Al to 2 Al; N to 1 Al (×2); N to 1 Ir", "bonds_to_the_slab_Å": {"Al1–Al(s)": [3.08, 3.08], "N6–Al(s)": [2.06], "N15–Al(s)": [2.06], "N24–Ir(s)": [2.32]}, "own_bonds_Å": {"Al1–N6": 1.94, "C2–N6": 1.49, "N6–C7": 1.49, "Al1–N15": 1.94, "C11–N15": 1.49, "N15–C16": 1.49, "Al1–N24": 1.92, "C20–N24": 1.49, "N24–C25": 1.49, "Al1–Cl29": 2.17}, "bader_charge_e": -0.77, "bader_charges_e": {"Al1": 2.41, "C2": 0.27, "N6": -1.49, "C7": 0.27, "C11": 0.27, "N15": -1.49, "C16": 0.27, "C20": 0.26, "N24": -1.23, "C25": 0.26, "Cl29": -0.81}, "work_function_eV": {"clean": 5.18, "with_it": 4.72}, "d_band_centre_of_the_bonded_atoms_when_clean_eV": -1.7, "largest_move_of_a_slab_atom_Å": 0.39, "poses_and_their_eV_above_it_on_the_structures_mesh": [["Al to 2 Al; N to 1 Al (×2); N to 1 Ir", 0.0], ["Al to 1 Al; N to 1 Ir (×2); N to 1 Al", 0.15], ["N to 1 Al (×2); Cl to 1 Ir", 0.32], ["Al to 1 Al; N to 1 Al; N to 1 Ir; Cl to 1 Ir", 0.48]], "structure_Å": "Al1 0.00 0.00 2.89; C2 2.15 1.89 3.01; H3 2.88 1.28 2.48; H4 2.16 1.66 4.09; H5 2.46 2.94 2.87; N6 0.78 1.72 2.44; C7 -0.02 2.85 2.98; H8 0.52 3.80 2.77; H9 -0.16 2.75 4.07; H10 -0.99 2.93 2.47; C11 -2.47 -1.44 2.98; H12 -3.56 -1.41 2.86; H13 -2.24 -1.56 4.06; H14 -2.11 -2.32 2.43; N15 -1.87 -0.19 2.44; C16 -2.71 0.91 3.00; H17 -2.48 1.86 2.51; H18 -3.77 0.70 2.78; H19 -2.57 0.99 4.09; C20 2.45 -1.40 2.73; H21 2.47 -1.39 3.83; H22 3.00 -2.31 2.40; H23 2.98 -0.53 2.34; N24 1.05 -1.46 2.24; C25 0.57 -2.78 2.74; H26 -0.43 -3.01 2.36; H27 0.56 -2.79 3.84; H28 1.25 -3.58 2.40; Cl29 0.08 -0.11 5.05; Al(s) 0.77 1.63 0.38; Al(s) -1.79 -0.18 0.38; Ir(s) 0.72 -1.02 -0.01"}, "run_times": ["a search for a fragment's poses with the learned potential PET-MAD (141 atoms): 917 s on 16 vCPUs (AMD EPYC).", "relaxations with a learned potential, and not DFT (141 atoms): 28 s on one shared H100.", "rev-vdW-DF2 relaxation of a slab, 5 runs (112 to 141 atoms): 81 to 780 s each on 16 vCPUs (AMD EPYC, Intel Xeon).", "rev-vdW-DF2 single point on a slab, with a search for lower electronic states, 3 runs (112 to 141 atoms): 57 to 543 s each on 16 vCPUs (AMD EPYC, Intel Xeon).", "r²SCAN+rVV10 single point on a slab, with a search for lower electronic states, 2 runs (112 to 141 atoms): 196 to 245 s each on 16 vCPUs (AMD EPYC).", "optB88-vdW single point on a slab, with a search for lower electronic states, 2 runs (112 to 141 atoms): 75 to 187 s each on 16 vCPUs (AMD EPYC, Intel Xeon).", "RPBE single point on a slab, with a search for lower electronic states, 2 runs (112 to 141 atoms): 50 to 125 s each on 16 vCPUs (AMD EPYC, Intel Xeon).", "rev-vdW-DF2 force constants of an adsorbate by finite differences in the DFT code, 5 runs (141 atoms): 808 to 1,401 s each on 16 vCPUs (AMD EPYC, Intel Xeon)."]}